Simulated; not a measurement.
{"formula": "HgS", "space_group": "P6_3/m", "property": "band gap", "method": {"name": "HSE06, without phonons or spin–orbit coupling, but for the values that name the coupling", "program": "dft"}, "notes": ["The change that spin–orbit coupling makes to the gap is from HSE06 made self-consistent with it."], "caution": "The crystal's structure or ground state is in some doubt; see the notes after the results.", "structure": {"cell": {"a": 10.221, "c": 4.07}, "sites": [["Hg", "6h", 0.0651, 0.3706, 0.25], ["S", "6h", 0.0975, 0.6749, 0.25]], "relaxed_in": "r²SCAN+rVV10", "starting_structure": "a calculated one from the Alexandria database"}, "values": {"band_gap_eV": 0.65, "gap_type": "direct", "valence_top_at": "Γ", "conduction_bottom_at": "Γ", "least_direct_gap_eV": 0.65, "band_gap_with_spin_orbit_eV": 0.65, "least_direct_gap_with_spin_orbit_eV": 0.65}, "measured": ["Measured on HgS (trigonal): band gap 2.0 eV (approximate value).", "Measured on HgS (P3221): band gap 2.0 eV.", "Measured on HgS (hexagonal, P3121): band gap 2.0 eV (300 K).", "Measured on HgS (red HgS, P3121): band gap 2.1 eV.", "Measured on HgS (α (cinnabar), P3121): band gap 2.03 eV (298 K, direct)."], "ground_state": {"method": "r²SCAN+rVV10", "program": "dft", "energy_above_hull_meV_per_atom": 139, "band_gap_eV": 0.05, "band_gap_with_spin_orbit_eV": 0.0, "magnetic_order": "none"}, "notes_on_the_results": {"notes": ["The remaining notes are on the crystal's structure and ground state.", "The crystal lies 139 meV per atom above another structure of this formula, a measured one (COD 9012082) in space group P3_221."], "on_the_method": {"known_error": "In our tests on 27 semiconductors to which it gave under 1 eV, HSE06 missed the measured gap by 0.2 eV on average."}}, "run_times": {"this_property": ["HSE06 single point with band energies, 6 runs (12 atoms): from 21 s (20 k-points, bands at 3 k-points) to 52 s (54 k-points, bands at 3 k-points) on 16 vCPUs (AMD EPYC), summing to 3.7 min.", "HSE06+SOC single point (12 atoms, 54 k-points): 1.8 min on 32 vCPUs (AMD EPYC).", "HSE06+SOC single point with band energies (12 atoms, 54 k-points, bands at 3 k-points): 6.7 min on 16 vCPUs (AMD EPYC).", "Together these used 3.7 vCPU-hours."]}}